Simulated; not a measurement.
{"material": "amorphous SiO₂/largely crystalline HfO₂ with an oxide layer of 50% Dy and 50% Sm", "family": "dipole layers between amorphous silica and largely crystalline hafnia", "design": {"dopant": "Dy", "codopant": "Sm", "share": 50}, "added_cations_1e14_per_cm2": {"Dy": 3.63, "Sm": 3.63}, "method": "Learned potentials made this structure. NEP89 quenched the two films, and PET-MAD relaxed them, and then, with every mass set to 25 u, melted the middle of the stack at 5000 K, held it at 3200 K for 4.5 ps, cooled it to 1400 K in 9 ps and then to 100 K, and relaxed it. r²SCAN in our DFT code at 500 eV (PAW, Γ point, dipole correction) then relaxed it for up to 12 steps, towards 0.12 eV/Å. Atoms tagged 0 stayed where the potentials put them, and those tagged 2 moved as one body. The undoped stacks' and crystalline oxides' values were calculated beforehand in our DFT code, with the same PAW files. A threshold shift is the vacuum step of a blank, which is the same stack with a layer of HfO₂, less this stack's. The learned potential is poor for open 4f shells, so it melted Y in place of Dy, and only the DFT relaxation tells the two apart. There Dy is trivalent, with its 4f electrons held in the core, so their levels are left out of the gap. The learned potential is poor for open 4f shells, so it melted Y in place of Sm, and only the DFT relaxation tells the two apart. There Sm is trivalent, with its 4f electrons held in the core, so their levels are left out of the gap.", "check_against_measurements": "This method missed its check: for six elements, differences between mean shifts were 0.32 V off, where 0.25 was allowed and predicting no change gives 0.44. That supports a large change's direction, and not its size. The other quantities are unchecked. Measured with Dy alone, in other stacks: about −0.25 V from a 1 nm cap, of which an unknown share reached the interface (Van Elshocht et al., Journal of Vacuum Science and Technology B 27, 209, 2009). No measured shift was compared for Sm.", "limits": "There is no silicon channel, gate metal or fixed charge, and the layer was put at the interface by hand. The potentials have no explicit long-range electrostatics. PET-MAD's energies favour large dipoles more than r²SCAN's do, so it probably exaggerates differences between layers. The slab's free faces can set its gap. The melt's height is fixed by an assumed volume for each oxide, which the added thickness mostly repeats.", "note": "This is one small glass. Its step scatters from glass to glass by 0.6 to 1.2 V, depending on the layer, so only the mean of many is a prediction. A state's shares are as our DFT code divides it among the atoms, and another division would give other shares.", "caution": "Some of these results are doubtful; see the notes after them.", "zero_of_the_shifts": "The blank only adds HfO₂ to HfO₂, which should shift nothing, yet its vacuum step lies 0.26 ± 0.05 V from that of the stack with no layer, for an unknown cause. So the zero of these shifts is unsure by about that much, and those from the blank were mostly more negative than the measured ones.", "threshold_shift_of_all_cells_V": {"mean": -0.524, "standard_error": 0.077, "cells": 128, "mean_from_the_stack_with_no_layer": -0.259}, "r2SCAN": {"vacuum_step_hafnia_less_silica_eV": -0.074, "slab_gap_eV": 4.278, "highest_filled_state_shares": {"O": 0.95, "Si": 0.0, "Hf": 0.05, "Sm": 0.0, "Dy": 0.0}, "lowest_empty_state_shares": {"O": 0.62, "Si": 0.17, "Hf": 0.01, "Sm": 0.03, "Dy": 0.18}, "threshold_shift_V": -0.38, "largest_force_left_eV_per_angstrom": 0.165, "dopants": {"Dy": {"effective_coordination_number": 5.46, "oxygen_bond_angstrom": 2.269, "share_of_its_oxygens_on_Si": 0.57, "share_of_its_oxygens_on_Hf": 0.52}, "Sm": {"effective_coordination_number": 5.35, "oxygen_bond_angstrom": 2.308, "share_of_its_oxygens_on_Si": 0.45, "share_of_its_oxygens_on_Hf": 0.59}}, "Si_O_Si_bridges": 39, "oxygens_on_one_Si": 18, "O_O_bonds": 0}, "structure_from_the_learned_potentials": {"cell_angstrom": [10.5, 10.5, 30.0], "elements": "O O Si Si Si O O O Si O O Si O O Si O Si O Si Si O O O O O Si O Si O O O O Si O Si Si O O Si O O O O Si O O O O O O Si O O Si O O O O O O Si O Si O Si Si O O O Si Si O O O O O O O Hf O O Hf O Hf O Hf Hf O Hf O Hf Hf O O Hf O O O Hf O O O O O O Hf O O Hf O O Hf O O Hf O Hf O Hf O Hf Hf Hf O Hf O Hf O O O Hf O O O O O O O O O Hf O O Hf Sm Dy O O Dy O Sm Dy O O Sm O Sm O O O O O O Dy", "tags": "11100011100110011011101000011110000000100010011110101111001111101011100022111121112122111221121122212221122111211111211112212211121212112211111211111111111111111111", "positions_angstrom": [[5.305, 0.036, 12.867], [0.107, 6.096, 12.185], [1.422, 6.701, 11.417], [5.177, 0.056, 7.15], [10.236, 8.836, 7.536], [8.065, 0.122, 8.849], [5.651, 6.688, 18.894], [3.542, 0.363, 10.644], [9.218, 6.906, 12.524], [1.141, 4.42, 7.93], [4.697, 5.555, 5.969], [2.588, 4.917, 15.939], [9.473, 2.374, 11.45], [2.021, 5.082, 5.565], [1.091, 3.98, 6.363], [1.452, 8.293, 11.642], [5.837, 0.37, 14.375], [6.965, 6.523, 7.113], [8.865, 8.537, 10.056], [4.676, 4.067, 9.606], [1.239, 6.339, 9.837], [5.476, 10.496, 8.713], [8.291, 7.043, 9.478], [4.266, 1.364, 6.751], [8.49, 2.088, 7.12], [3.159, 6.142, 6.095], [2.283, 10.496, 5.779], [6.726, 0.023, 9.773], [2.805, 6.156, 12.075], [10.375, 2.915, 18.95], [3.069, 5.036, 14.398], [9.384, 10.019, 6.74], [2.674, 8.983, 6.293], [4.204, 9.258, 6.871], [2.622, 1.268, 6.763], [8.585, 3.684, 6.776], [8.774, 4.814, 7.957], [2.877, 6.382, 7.682], [2.84, 1.536, 9.77], [6.706, 0.15, 6.544], [2.934, 7.616, 5.411], [1.292, 8.655, 7.125], [1.629, 2.212, 10.64], [8.154, 0.487, 7.271], [1.854, 2.555, 6.185], [9.349, 8.247, 11.578], [3.272, 4.884, 9.656], [4.552, 0.932, 15.206], [1.314, 5.834, 16.384], [9.471, 7.399, 7.343], [6.146, 8.51, 16.469], [7.084, 4.106, 6.186], [0.471, 0.185, 11.781], [0.45, 1.83, 11.748], [6.584, 1.185, 10.816], [5.63, 4.442, 10.862], [10.009, 3.853, 5.93], [5.543, 4.683, 8.333], [4.631, 8.533, 11.321], [2.873, 10.012, 12.905], [1.299, 9.584, 12.6], [2.877, 7.578, 14.4], [4.156, 9.96, 11.85], [2.164, 1.002, 8.323], [3.499, 6.355, 13.554], [2.068, 5.464, 8.746], [1.964, 3.418, 16.058], [4.092, 2.554, 9.446], [7.09, 1.386, 14.225], [8.352, 6.4, 7.975], [6.032, 5.204, 6.859], [10.206, 9.215, 9.116], [9.346, 3.302, 22.944], [1.84, 10.163, 22.325], [9.564, 1.585, 20.959], [9.689, 3.665, 15.749], [6.638, 4.437, 16.117], [9.703, 1.078, 16.103], [3.282, 8.563, 22.774], [3.902, 4.813, 16.874], [7.971, 4.184, 20.945], [0.422, 10.341, 17.264], [9.924, 8.646, 24.589], [5.771, 3.639, 21.491], [1.87, 1.568, 24.25], [3.051, 1.526, 22.587], [0.551, 2.256, 15.194], [5.048, 5.672, 21.623], [7.784, 2.795, 15.724], [4.099, 3.345, 22.74], [8.657, 1.383, 22.74], [0.436, 0.036, 20.595], [4.124, 0.54, 18.179], [6.781, 4.719, 23.485], [5.83, 0.245, 21.657], [9.631, 10.423, 18.884], [9.736, 6.996, 22.703], [7.183, 7.709, 24.515], [5.908, 6.583, 23.564], [7.677, 3.822, 13.91], [9.851, 10.138, 22.449], [1.475, 3.518, 22.451], [1.951, 8.614, 24.404], [6.828, 2.08, 22.294], [7.282, 9.066, 10.393], [0.597, 6.889, 24.164], [1.694, 6.778, 22.465], [1.792, 1.575, 20.904], [6.083, 7.617, 20.596], [7.134, 9.194, 17.625], [1.863, 4.993, 24.473], [6.094, 0.337, 18.337], [1.875, 0.94, 16.15], [6.213, 9.39, 15.067], [8.417, 2.705, 19.666], [6.499, 1.717, 17.008], [8.69, 5.206, 22.705], [2.737, 3.32, 18.821], [1.38, 3.432, 20.218], [1.945, 8.929, 16.846], [1.401, 6.915, 20.369], [2.994, 5.139, 22.765], [0.482, 3.351, 24.145], [4.663, 1.725, 21.069], [8.353, 8.506, 23.11], [9.866, 1.386, 24.432], [3.274, 9.061, 18.671], [0.317, 5.332, 19.767], [9.884, 8.615, 16.954], [7.35, 10.299, 23.108], [8.912, 8.446, 18.777], [9.887, 5.177, 24.485], [2.989, 8.368, 20.795], [5.367, 8.354, 22.327], [7.396, 6.839, 22.078], [2.593, 5.106, 20.772], [3.912, 6.729, 23.825], [4.278, 10.487, 23.012], [7.057, 1.161, 19.852], [5.256, 9.472, 19.927], [6.863, 5.349, 17.882], [7.748, 8.692, 20.43], [5.813, 4.051, 19.384], [0.658, 10.236, 24.038], [7.477, 2.644, 12.089], [5.851, 6.76, 11.221], [4.627, 8.77, 17.003], [9.175, 7.043, 14.147], [7.064, 5.839, 14.396], [0.821, 9.394, 14.129], [3.901, 5.233, 19.026], [10.179, 4.775, 17.695], [2.599, 7.073, 18.759], [5.124, 6.374, 13.307], [3.685, 2.264, 16.977], [0.02, 8.345, 20.108], [0.536, 7.625, 15.365], [8.189, 3.749, 17.951], [1.681, 10.248, 18.984], [6.584, 6.981, 16.278], [7.749, 6.264, 12.206], [8.563, 6.423, 18.222], [0.867, 2.271, 13.267], [3.137, 9.668, 15.221]]}, "structure_after_r2SCAN": {"cell_angstrom": [10.5, 10.5, 30.0], "elements": "O O Si Si Si O O O Si O O Si O O Si O Si O Si Si O O O O O Si O Si O O O O Si O Si Si O O Si O O O O Si O O O O O O Si O O Si O O O O O O Si O Si O Si Si O O O Si Si O O O O O O O Hf O O Hf O Hf O Hf Hf O Hf O Hf Hf O O Hf O O O Hf O O O O O O Hf O O Hf O O Hf O O Hf O Hf O Hf O Hf Hf Hf O Hf O Hf O O O Hf O O O O O O O O O Hf O O Hf Sm Dy O O Dy O Sm Dy O O Sm O Sm O O O O O O Dy", "tags": "11100011100110011011101000011110000000100010011110101111001111101011100022111121112122111221121122212221122111211111211112212211121212112211111211111111111111111111", "positions_angstrom": [[5.282, -0.044, 12.715], [0.119, 6.082, 12.207], [1.385, 6.703, 11.357], [5.177, 0.056, 7.15], [10.236, 8.836, 7.536], [8.065, 0.122, 8.849], [5.481, 6.485, 18.717], [3.562, 0.321, 10.543], [9.13, 6.747, 12.429], [1.141, 4.42, 7.93], [4.697, 5.555, 5.969], [2.539, 4.776, 15.724], [9.584, 2.497, 11.03], [2.021, 5.082, 5.565], [1.091, 3.98, 6.363], [1.368, 8.296, 11.489], [5.734, 0.179, 14.27], [6.965, 6.523, 7.113], [8.827, 8.569, 10.047], [4.65, 4.065, 9.574], [1.172, 6.309, 9.791], [5.476, 10.496, 8.713], [8.205, 7.093, 9.441], [4.266, 1.364, 6.751], [8.49, 2.088, 7.12], [3.159, 6.142, 6.095], [2.283, 10.496, 5.779], [6.724, 0.09, 9.78], [2.783, 6.162, 11.951], [10.042, 2.732, 18.771], [3.135, 5.03, 14.243], [9.384, 10.019, 6.74], [2.674, 8.983, 6.293], [4.204, 9.258, 6.871], [2.622, 1.268, 6.763], [8.585, 3.684, 6.776], [8.774, 4.814, 7.957], [2.877, 6.382, 7.682], [2.88, 1.53, 9.739], [6.706, 0.15, 6.544], [2.934, 7.616, 5.411], [1.292, 8.655, 7.125], [1.734, 2.245, 10.626], [8.154, 0.487, 7.271], [1.854, 2.555, 6.185], [9.248, 8.137, 11.555], [3.255, 4.869, 9.644], [4.446, 0.796, 15.059], [1.228, 5.612, 16.195], [9.471, 7.399, 7.343], [5.871, 8.259, 16.286], [7.084, 4.106, 6.186], [0.425, 0.189, 11.582], [0.433, 1.84, 11.562], [6.614, 1.331, 10.732], [5.614, 4.484, 10.802], [10.009, 3.853, 5.93], [5.543, 4.683, 8.333], [4.539, 8.468, 11.195], [2.793, 9.99, 12.782], [1.216, 9.587, 12.45], [2.852, 7.564, 14.238], [4.095, 9.896, 11.76], [2.164, 1.002, 8.323], [3.509, 6.358, 13.411], [2.068, 5.464, 8.746], [1.993, 3.257, 15.638], [4.126, 2.548, 9.391], [7.061, 1.043, 14.382], [8.352, 6.4, 7.975], [6.032, 5.204, 6.859], [10.206, 9.215, 9.116], [9.009, 3.101, 22.761], [1.504, 9.962, 22.142], [9.214, 1.407, 20.767], [9.582, 3.57, 15.595], [6.456, 4.174, 15.88], [9.491, 1.035, 15.987], [2.946, 8.362, 22.591], [3.806, 4.666, 16.726], [7.649, 3.929, 20.755], [0.182, 10.224, 17.104], [9.588, 8.445, 24.406], [5.457, 3.405, 21.328], [1.534, 1.367, 24.067], [2.715, 1.325, 22.404], [0.424, 2.163, 15.046], [4.711, 5.448, 21.399], [7.702, 2.519, 15.622], [3.763, 3.144, 22.557], [8.321, 1.182, 22.556], [0.086, -0.134, 20.419], [3.891, 0.297, 17.99], [6.445, 4.518, 23.302], [5.503, 0.058, 21.505], [9.317, 10.258, 18.682], [9.4, 6.795, 22.52], [6.847, 7.508, 24.332], [5.571, 6.382, 23.38], [7.596, 3.545, 13.733], [9.514, 9.937, 22.266], [1.139, 3.317, 22.268], [1.615, 8.413, 24.221], [6.461, 1.875, 22.201], [7.263, 9.135, 10.428], [0.26, 6.688, 23.981], [1.358, 6.577, 22.282], [1.456, 1.39, 20.714], [5.797, 7.432, 20.419], [6.895, 8.956, 17.401], [1.527, 4.792, 24.29], [5.854, 0.059, 18.211], [1.661, 0.817, 16.028], [5.891, 9.12, 14.881], [8.05, 2.482, 19.426], [6.374, 1.54, 17.04], [8.354, 5.005, 22.522], [2.327, 3.204, 18.588], [1.022, 3.245, 20.045], [1.738, 8.816, 16.688], [1.052, 6.736, 20.207], [2.658, 4.938, 22.582], [0.146, 3.15, 23.962], [4.331, 1.53, 20.882], [8.017, 8.305, 22.927], [9.53, 1.185, 24.249], [2.967, 8.883, 18.521], [-0.067, 5.156, 19.666], [9.694, 8.476, 16.774], [7.014, 10.098, 22.925], [8.645, 8.249, 18.544], [9.55, 4.976, 24.302], [2.683, 8.158, 20.615], [5.031, 8.153, 22.144], [7.062, 6.641, 21.899], [2.212, 4.918, 20.612], [3.576, 6.528, 23.642], [3.942, 10.286, 22.829], [6.741, 0.886, 19.775], [4.958, 9.26, 19.763], [6.607, 5.138, 17.635], [7.47, 8.461, 20.196], [5.559, 3.759, 19.176], [0.322, 10.035, 23.855], [7.568, 3.126, 11.599], [5.864, 6.804, 11.091], [4.381, 8.526, 16.871], [8.924, 6.868, 14.029], [6.954, 5.579, 14.246], [0.695, 9.346, 13.951], [3.635, 5.092, 18.928], [9.954, 4.634, 17.552], [2.217, 6.909, 18.576], [5.134, 6.372, 13.122], [3.638, 2.17, 16.852], [-0.293, 8.178, 19.92], [0.424, 7.463, 15.188], [7.972, 3.61, 17.745], [1.383, 10.069, 18.84], [6.309, 6.731, 16.065], [7.784, 5.93, 11.971], [8.331, 6.243, 17.934], [0.682, 2.22, 13.121], [2.998, 9.607, 15.128]]}, "notes_on_the_results": {"known_limit": "Where our DFT code holds a lanthanide's 4f shell in the core, it uses pslibrary's PAW files with an added f projector. That projector was set by agreement with VASP, so a repeat in VASP isn't wholly independent. "}, "run_times": ["melt and quench of 2 cells with the learned potential PET-MAD, 64 runs (164 atoms): 3,714 to 6,602 s each on 4 vCPUs (AMD EPYC).", "r²SCAN relaxation in our DFT code, 128 runs (164 atoms): 125 to 1,239 s each on 16 vCPUs (AMD EPYC, Intel Xeon).", "HSE06 single point in our DFT code, 4 runs (164 atoms): 522 to 854 s each on 16 vCPUs (AMD EPYC, Intel Xeon)."]}